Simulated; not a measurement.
{"formula": "CaRh3O4", "space_group": "Pm-3n", "property": "relaxed structure and formation energy", "method": {"name": "r²SCAN", "program": "dft", "known_error": "On oxides and halides in our tests, it missed measured formation enthalpies by 0.07 eV per atom and volumes by 1% on average. Its competing phases and elements may have used any of our builds. Put on one zero, their energies agreed within 0.13 meV per atom in nine of ten, but about one magnetic run in fifty ended in another state."}, "notes": ["A learned potential took the relaxation's first steps, and DFT finished it. No distortion of lower symmetry was looked for, except any that an order of spins or orbitals brings, so the crystal may be unstable against one.", "The hull is built from a list of measured and predicted phases of these elements, in the same method. Most of those were relaxed by a learned potential and then loosely by DFT, which in a few left the potential's cell as it was.", "In our tests the cohesive energies of 22 transition metals missed by 0.4 eV per atom on average, and a compound carries its elements' errors in proportion.", "The states at the Fermi level are averaged over about 0.1 eV.", "The formation energy is relative to fcc Ca, fcc Rh and O₂ molecules.", "Our list of phases has no other structure of this formula, so none was compared.", "Without a U, r²SCAN can turn an insulating oxide or halide with moments into a metal.", "r²SCAN can give a metal moments that are too large, or that the real one lacks, and can choose the wrong order."], "caution": "Some of these results are doubtful; see the notes after them.", "values": {"formation_energy_eV_per_atom": -1.416, "energy_above_hull_meV_per_atom": 39, "cohesive_energy_eV_per_atom": 5.14, "band_gap_eV": 0.0, "states_at_fermi_level_per_eV_per_atom": 0.52, "unenhanced_sommerfeld_coefficient_mJ_per_K2_per_mol_of_atoms": 1.22, "density_g_per_cm3": 7.46, "volume_Å3_per_atom": 11.48, "magnetic_order": "ferromagnetic", "kind_of_order_is_decided_in_this_method": false, "net_moment_μB_per_formula_unit": 1.1, "dimensions_of_bonding": 3, "is_polar": false, "nearest_neighbours_Å": {"Rh–O": 2.01, "Ca–O": 2.46}, "neighbours": {"Ca": "8 O at 2.46 Å [CaO₈ cube]", "Rh": "4 O at 2.01 Å and 2 Rh at 2.84 Å [RhO₄ square]", "O": "3 Rh at 2.01 Å and 2 Ca at 2.46 Å"}, "shortest_distances_of_other_pairs_Å": {"Ca–Rh": 3.18}, "lowest_mixture_of_other_formulas": [{"formula": "CaRh2O4", "space_group": "Pnma", "share_of_atoms": 0.875, "formation_energy_eV_per_atom": -1.662, "structure_is_from": "the Materials Project"}, {"formula": "Rh", "share_of_atoms": 0.125}], "energy_above_that_mixture_meV_per_atom": 39}, "structure": {"cell": {"a": 5.685}, "sites": [["Ca", "2a", 0, 0, 0], ["Rh", "6c", 0.25, 0, 0.5], ["O", "8e", 0.25, 0.25, 0.25]], "relaxed_in": "r²SCAN", "before_relaxation": {"source": "a calculated one from the Alexandria database", "space_group": "Pm-3n", "cell": {"a": 5.757}, "sites": [["Ca", "2a", 0, 0, 0], ["Rh", "6c", 0.25, 0, 0.5], ["O", "8e", 0.25, 0.25, 0.25]]}}, "notes_on_the_results": {"notes": ["Through its 8 O, Ca shares edges with 12 Rh, and corners with 8 Ca. Through its 4 O, Rh shares edges with 4 Ca, and corners with 8 Rh (Rh–O–Rh 120°).", "The relaxed crystal is itself among the listed phases, one from Alexandria.", "The magnetic order is undecided, since a rougher run with opposed spins, which are slight within the atomic spheres, ended near or below parallel spins and wasn't followed up."]}, "run_times": {"relaxation_and_ground_state": ["The learned potential PET-MAD, first guess at the structure, which DFT may not use (16 atoms): 15 s on 4 vCPUs (AMD EPYC).", "r²SCAN single point, 9 runs (16 atoms): from 7 s (128 k-points, light settings) to 39 s (128 k-points, spin-polarised, light settings) on 4 vCPUs (AMD EPYC), summing to 3.2 min.", "r²SCAN single point, 5 runs (spin-polarised): from 15 s (32 atoms, 4×4×4 k-mesh, light settings) to 56 s (16 atoms, 500 k-points) on 16 vCPUs (AMD EPYC), summing to 2.4 min.", "r²SCAN relaxation, 3 runs (spin-polarised): from 8 s (16 atoms, 256 k-points, 4 steps) to 71 s (32 atoms, 250 k-points, 6 steps) on 16 vCPUs (AMD EPYC), summing to 1.8 min.", "r²SCAN single point with band energies, 2 runs (16 atoms, 500 k-points, bands at 55 k-points, spin-polarised): 13 to 14 s each on 16 vCPUs (AMD EPYC).", "Together these used 88 vCPU-minutes."]}}